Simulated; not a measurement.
{"formula": "TiV2O7", "space_group": "Pa-3", "property": "electric field gradients and quadrupole couplings", "method": {"name": "r²SCAN", "program": "dft", "known_error": "In our tests on 74 crystals, 83 quadrupole couplings of various elements lay typically 10% from the measured ones, and within 25% four times in five, though small ones can be far off."}, "notes": ["The gradients are for atoms at rest. Vzz is the tensor's principal value of largest size. A coupling is the size of eQVzz/h, for the isotope's tabulated quadrupole moment Q (Stone, IAEA, INDC(NDS)-0833, 2021). A site's number counts its element's sites in the structure's order.", "The remaining notes are on the crystal's structure and ground state.", "In our tests on thirteen oxides of pentavalent V, the gap in r²SCAN was from 13% narrower than the measured one to 30% wider, and more often wider."], "values": {"sites": {"Ti": {"Vzz_1e21_V_per_m2": 0.0}, "V": {"Vzz_1e21_V_per_m2": 2.22, "asymmetry": 0.0, "Vzz_axis": "along ⟨111⟩ (towards a neighbouring O)", "isotope": "51V", "quadrupole_coupling_size_MHz": 2.79, "highest_NQR_line_MHz": 0.597}, "O1": {"Vzz_1e21_V_per_m2": 4.45, "asymmetry": 0.0, "isotope": "17O", "quadrupole_coupling_size_MHz": 2.75, "highest_NQR_line_MHz": 0.826}, "O2": {"Vzz_1e21_V_per_m2": 3.08, "asymmetry": 0.57, "isotope": "17O", "quadrupole_coupling_size_MHz": 1.91, "highest_NQR_line_MHz": 0.542}}}, "structure": {"cell": {"a": 8.566}, "sites": [["Ti", "4a", 0, 0, 0], ["V", "8c", 0.3812, 0.3812, 0.3812], ["O", "4b", 0.5, 0.5, 0.5], ["O", "24d", 0.0643, 0.6933, 0.4013]], "relaxed_in": "r²SCAN", "starting_structure": "a calculated one from the Materials Project"}, "ground_state": {"method": "r²SCAN", "program": "dft", "energy_above_hull_meV_per_atom": 0, "magnetic_order": "none"}, "notes_on_the_results": {"notes": ["Among the atoms of V, Vzz lies along 4 different directions.", "By Löwdin's projections, V's d orbitals hold 3.22 electrons, and dxy + dx²−y² − (dxz + dyz)/2 − dz² is +0.11, with z along the axis of Vzz. These counts move charge from anions to cations, so they compare only between sites with like neighbours, and to about 0.03 electron. A positive imbalance makes Vzz more positive, but uneven p orbitals, which aren't counted, often outweigh it.", "At Ti, Vzz is under 0.005 in size, and is counted as zero."]}, "run_times": {"this_property": ["r²SCAN single point with electric field gradients (40 atoms, 54 k-points): 23 s on 4 vCPUs (AMD EPYC).", "r²SCAN single point (40 atoms, 54 k-points): 34 s on 4 vCPUs (AMD EPYC).", "Together these used 3.8 vCPU-minutes."]}}